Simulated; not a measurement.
{"formula": "InCl", "space_group": "Cmcm", "property": "electric field gradients and quadrupole couplings", "method": {"name": "r²SCAN+rVV10", "program": "dft", "known_error": "In our tests on 74 crystals, 83 quadrupole couplings of various elements lay typically 10% from the measured ones, and within 25% four times in five, though small ones can be far off."}, "notes": ["The gradients are for atoms at rest. Vzz is the tensor's principal value of largest size. A coupling is the size of eQVzz/h, for the isotope's tabulated quadrupole moment Q (Stone, IAEA, INDC(NDS)-0833, 2021).", "Spin–orbit coupling is left out, which can move the gradients at and beside In. In our tests it moved some heavy elements' by next to nothing, and Bi's in Bi₂Se₃ by over half.", "The remaining notes are on the crystal's structure and ground state.", "The gap of a halide in r²SCAN+rVV10 is typically 25 to 35% too narrow, by our tests."], "values": {"sites": {"In": {"Vzz_1e21_V_per_m2": -6.66, "asymmetry": 0.62, "isotope": "115In", "quadrupole_coupling_size_MHz": 124, "highest_NQR_line_MHz": 20.0}, "Cl": {"Vzz_1e21_V_per_m2": -0.91, "asymmetry": 0.69, "Vzz_axis": "along a", "isotope": "35Cl", "quadrupole_coupling_size_MHz": 1.79, "highest_NQR_line_MHz": 0.962}}}, "structure": {"cell": {"a": 4.187, "b": 12.122, "c": 4.434}, "sites": [["In", "4c", 0, 0.1075, 0.25], ["Cl", "4c", 0, 0.3395, 0.25]], "relaxed_in": "r²SCAN+rVV10", "starting_structure": "a calculated one from the Materials Project"}, "ground_state": {"method": "r²SCAN+rVV10", "program": "dft", "energy_above_hull_meV_per_atom": 7, "magnetic_order": "none"}, "notes_on_the_results": {"notes": ["By Löwdin's projections, Cl's p orbital along the axis of Vzz holds 1.81 electrons, and the two across it 1.80 each on average. These counts move charge from anions to cations, so they compare only between sites with like neighbours, and to about 0.03 electron. In our tests an imbalance of under 0.2 electron followed the gradient poorly.", "The remaining notes are on the crystal's structure and ground state.", "The crystal's relaxation began in space group Cmc2_1 with 4 atoms in the primitive cell, and ended within 0.03 Å of the higher symmetry of space group Cmcm."]}, "run_times": {"this_property": ["r²SCAN+rVV10 single point with electric field gradients (4 atoms, 324 k-points): 9 s on 4 vCPUs (AMD EPYC).", "r²SCAN+rVV10 single point (4 atoms, 324 k-points): 8 s on 4 vCPUs (AMD EPYC).", "Together these used 68 vCPU-seconds."]}}